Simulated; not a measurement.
{"film": "amorphous InGaZnO₄", "defect": "one N in place of an O", "series": "N atoms in place of O in amorphous InGaZnO₄, from site to site", "method": "Plane-wave PAW DFT in our DFT code, at the one k-point (¼, ¼, ¼) and at the film's own fixed lattice. r²SCAN found the structures, with the middle of a smooth cutoff at 330 eV in the searches and then at 540 eV. HSE06, DD-PBE0 and HISS are single points at those structures, at 510 eV. DD-PBE0 has 1/ε∞ = 0.276 of exact exchange, by the film's calculated ε∞, and HISS is a double range-separated hybrid. An even number of electrons was relaxed without spin, and then tested for a lower magnetic state in r²SCAN, but not in the hybrids. \"HSE06, relaxed\" is no single point, but has each structure converged again in HSE06. At each charge DFT relaxed starting structures about the site. Where a first round of those gave a form of the wanted sort, with an even number of electrons, a learned potential proposed more. The lowest form of that sort was taken, which needn't be the lowest in the cell. Where hops were searched, it then settled, step by step, into any lower minimum that it reaches with its charge kept, either over less than 0.2 eV or, if that minimum is no hop away, by a way no higher than its lowest hop. The film wasn't annealed about it. At −1 it's the ion N³⁻ at the chosen O's site, or within 2.5 Å of it. At 0 that N has one hole, and at +1 it's bonded to a neighbouring O, wherever the two then lie. A lone N with two holes, or one that is bonded to several O, wasn't searched. A single hole counts as trapped if two atoms have at least 0.45 of its spin in r²SCAN, by Hirshfeld's moments. r²SCAN tends to spread a hole, and to distort the film too little about it. It may find none where a hybrid would, and the hybrids' single points may bind one too weakly. That, or a missed form, would make the correlation energy U too low. A formation energy has the Fermi level at the same method's conduction edge, counts N from ½N₂ and O from ½O₂ at rest, and has Kumagai and Oba's correction for a charge's images. A level (q/q′) is the Fermi level at which those charges' lowest forms tie. Unless they say otherwise, levels are counted from the same method's conduction edge in the perfect cell, with its atoms at rest, so a positive one is in the band. The valence edge is that cell's highest filled level, and a level under it means that the holes would rather be in the band. Two charges' forms may lie at different places, and what is calculated from both then includes the energy of that move. The edges are from a 2×2×2 mesh through Γ. Electrons that spread over more than a quarter of the atoms are the band's, and give no value. Atoms' charges and spins, lengths and harmonic wavenumbers are r²SCAN's, the last with all but the defect's own atoms held. A free energy adds the ideal gases, those atoms' modes and an O₂'s spin states, less the chosen O's three modes for each O of the film that those atoms include or replace, and no other change in the film's vibrations or edges. To see whether the glass itself had relaxed, each of r²SCAN's forms was undone and relaxed, which can miss a gain. A form one hop away wasn't, and may include one. It's the end of a hop that was recorded, and others may end lower. In, Ga and Zn count as bonded to O, F or N within 2.65, 2.35 and 2.5 Å, and to Cl within 0.35 more. Two anions are bonded within 2.1 Å, or 2.3 with Cl. A metal's count of O leaves out an added O₂. Its bond to O is broken or made if it passes that length by 0.15 Å on both sides. Coordinates are in Å from the middle of the defect's anions, or from the O that has most of a lone hole, as are a form's distances to the chosen site and to other forms. The film's change leaves out any atom that is added or taken out, with its bonds.", "film's_making": "The film is modelled by 8 cubic, periodic and stoichiometric cells of 168 atoms, with no surface and no hydrogen of their own. A learned potential cooled each from a melt, at 10 K/ps from 1,900 to 700 K, at no pressure. r²SCAN relaxed the cells to zero pressure, though a cube keeps a shear stress of about 1 GPa, and aged them: it put a vacancy (neutral, and +2) or a proton at each O, or a hydride beside each metal atom, relaxed, undid that and relaxed again, and kept any form that was over 0.04 eV lower with no O–O or metal–metal bond. A wider search can still find lower ones. A sputtered or ALD film isn't made so, and its structure may differ.", "known_errors": "At 30 sites of ten such defects in three compositions, r²SCAN's search was repeated with up to twice the starts and other random shakes. Of their 55 forms, 51 kept their energy within 0.05 eV. The other four differed by 0.3 to 0.5 eV (20 to 35% of r²SCAN's mean gap), two each way, so a search can miss a lower form. In cells four times as large, relaxed again in r²SCAN at the lower cutoff and with no new search, 55 formation energies moved by 0.13 eV, and 39 levels by 0.12 (root mean squares; both about 9% of that gap). Those of charged added O, of two holes and of two trapped electrons moved by up to 0.5. At the same structures, 16 r²SCAN levels differed in VASP by 0.04 eV, and 47 formation energies by 0.08 (root mean squares; 3 and 6% of that gap). From each method's conduction edge, 27 two-electron levels of added O, and of N, F or Cl in an O's place, lay on average 0.60 eV higher in r²SCAN than in the RPA with G₀W₀'s edge, and 0.42 higher in HSE06 (20 and 14% of G₀W₀'s gap). DD-PBE0's and HISS's differed from the RPA's by 2 and 4% of it (root mean squares).", "lab_check": "No energy or level of this defect in an amorphous film was compared with a measurement, so those and their trends with composition are unchecked. In crystals, the enthalpies of making Zn₃N₂, GaN and InN from their metals' oxides and N₂, with O₂ given off, were compared with measured ones, at 298 K and with r²SCAN's harmonic modes. HSE06's were 8% too low (0.39 eV for each N; a root mean square), which misses our bar of 0.2 eV, DD-PBE0's 8%, r²SCAN's 6% and HISS's 3%. HSE06's changes between metals were off by 22% of the measured changes, within our bar of 50%. In crystalline ZnO, the (0/−1) level's depth under the conduction edge was compared with a measured optical threshold. HSE06's was 45% too shallow (0.95 eV), which misses our bar of 0.3 eV, r²SCAN's 72%, DD-PBE0's 30% and HISS's 27%, though a threshold can overstate a level's depth. There HSE06 puts most of the neutral form's hole on N, as is observed. The level's change between oxides is unchecked. HSE06's gap of amorphous InGaZnO₄ is 21% under measured ones, and DD-PBE0's and HISS's are 8 to 9% over.", "cell": {"atoms": "In24 Ga24 Zn24 O96", "side_Å": 12.93, "film's_density_g/cm³": 5.84}, "site": "cell 2, site 164 (InGaZn), an O that was chosen at random, apart from its cell's others", "that_O_in_the_perfect_film": {"its_metals_(and_how_many_O_each_has)": "Ga at 1.84 Å (4 O), Zn at 1.96 Å (4 O), In at 2.19 Å (6 O)", "Bader_charge_e": -1.29, "electron's_potential_energy_over_the_mean_at_O_eV": 0.51, "atoms_within_3.5_Å_of_it_xyz": "O 0.00 0.00 0.00; Ga -0.61 0.68 -1.59; Zn 1.70 -0.80 -0.55; In -1.15 -1.28 1.36; O -0.24 -0.65 -2.81; O -1.96 -2.09 -0.52; O -0.72 0.22 2.88; O 0.21 2.27 -2.01; Zn 1.75 2.46 -0.80; O 2.68 0.87 -1.39; O -2.94 0.19 1.17; O 3.02 -0.60 0.99; O -2.42 0.92 -1.94; O 0.25 -2.87 1.67; In -1.93 1.77 2.14; O 1.73 -2.57 -1.44"}, "cell's_gap_eV": {"r²SCAN": 1.43, "HSE06": 2.58, "DD-PBE0": 3.53, "HISS": 3.49, "HSE06, relaxed": 2.64}, "calculated_static_permittivity_in_the_correction": 13.1, "charges": [{"charge": "+1", "starting_structures": "42, of which 1 shared their charge with a band, or had no bond to hold it", "it_is": "N bonded to an O", "bonds": ["O–N at 1.557 Å"], "its_anions": [{"atom": "O", "its_metals_(and_how_many_O_each_has)": "Zn at 2.00 Å (4 O), In at 2.22 Å (4 O)", "Bader_charge_e": -0.89}, {"atom": "N", "its_metals_(and_how_many_O_each_has)": "Ga at 1.91 Å (3 O), Zn at 1.97 Å (3 O), In at 2.43 Å (5 O)", "Bader_charge_e": -0.89}], "from_the_chosen_site_Å": 1.53, "film's_change": {"furthest_move": "Zn by 1.25 Å", "move_over_0.5_Å": "2 Zn, 1 Ga, 2 O and 1 In", "bonds_broken": "1 In–O, 1 Ga–O and 1 Zn–O", "bonds_made": "1 Ga–O and 2 Zn–O"}, "atoms_within_3.5_Å_xyz": "O -0.11 -0.28 -0.72; N 0.11 0.28 0.72; Ga -0.75 1.95 0.38; Zn 2.02 -0.20 0.79; Zn 0.45 -2.17 -1.04; O -1.93 -1.64 0.94; In 0.53 0.58 -2.66; O -2.28 1.57 -0.61; In -0.88 -0.86 2.62; O 2.07 -2.05 0.00; O 0.47 2.84 -0.68; O 3.02 1.46 0.00; In -3.31 -0.02 0.64", "its_own_atoms'_wavenumbers_cm⁻¹": [690, 663, 497, 423, 315, 230], "highest_filled_Kohn–Sham_level,_where_it's_over_the_valence_edge_and_lies_at_the_defect,_from_the_conduction_edge_eV": {"r²SCAN": -1.01, "HSE06": -1.99, "DD-PBE0": -2.92, "HISS": -2.83, "HSE06, relaxed": -1.92}, "formation_energy_eV": {"r²SCAN": 5.42, "HSE06": 5.68, "DD-PBE0": 6.13, "HISS": 6.42, "HSE06, relaxed": 5.7}, "of_which_the_images'_correction_in_r²SCAN_eV": 0.1, "to_add_for_a_free_energy_eV": {"against": "1 bar of N₂ and 0.2 bar of O₂"}}, {"charge": "0", "starting_structures": "7, of which 1 shared their charge with a band, or had no bond to hold it", "its_anions": [{"atom": "N", "its_metals_(and_how_many_O_each_has)": "Ga at 1.89 Å (3 O), Zn at 1.95 Å (3 O), In at 2.20 Å (5 O)", "Bader_charge_e": -1.13, "spin": 0.8}], "atoms_with_at_least_0.1_of_the_hole's_spin": [{"atom": "N", "its_metals_(and_how_many_O_each_has)": "Ga at 1.89 Å (3 O), Zn at 1.95 Å (3 O), In at 2.20 Å (5 O)", "Bader_charge_e": -1.13, "spin": 0.8, "is_the_defect's_own_atom": true}], "from_the_chosen_site_Å": 0.12, "film's_change": {"furthest_move": "Zn by 0.58 Å", "move_over_0.5_Å": "1 Zn", "bonds_made": "1 Zn–O"}, "atoms_within_3.5_Å_xyz": "N 0.00 0.00 0.00; Ga -0.60 0.82 -1.60; Zn 1.77 -0.68 -0.48; In -1.14 -1.19 1.45; O -1.95 -1.89 -0.47; O -0.26 -0.52 -2.83; O -0.68 0.37 2.90; O 0.25 2.41 -1.99; O 2.74 1.01 -1.36; O -2.40 1.07 -1.92; Zn 1.80 2.60 -0.80; O 0.27 -2.77 1.75; O 3.11 -0.48 1.02; O 1.80 -2.43 -1.42; O -3.10 0.42 1.29; In -1.92 1.91 2.16", "formation_energy_eV": {"r²SCAN": 4.36, "HSE06": 4.45, "DD-PBE0": 4.46, "HISS": 4.54, "HSE06, relaxed": 4.45}}, {"charge": "−1", "starting_structures": "34", "it_is": "a nitride ion", "its_anions": [{"atom": "N", "its_metals_(and_how_many_O_each_has)": "Ga at 1.88 Å (3 O), Zn at 1.94 Å (3 O), Zn at 2.07 Å (3 O), In at 2.26 Å (5 O)", "Bader_charge_e": -1.55}], "from_the_chosen_site_Å": 0.16, "film's_change": {"furthest_move": "Zn by 0.93 Å", "move_over_0.5_Å": "4 Zn and 1 O", "bonds_broken": "2 Zn–O", "bonds_made": "2 Zn–O"}, "atoms_within_3.5_Å_xyz": "N 0.00 0.00 0.00; Ga -0.77 0.37 -1.67; Zn 1.27 -1.46 -0.11; Zn 1.18 1.65 -0.42; In -1.29 -1.29 1.32; O 0.10 1.98 -2.14; O -2.09 -2.13 -0.55; O -0.87 0.12 2.93; O 2.90 -0.79 0.93; O -0.55 -0.91 -2.98; O 0.26 -2.87 1.51; O -2.56 0.76 -1.98; In -2.01 1.68 2.11; O -3.17 0.17 1.20; O 2.84 1.31 -1.37; O 0.96 3.27 0.67", "its_own_atoms'_wavenumbers_cm⁻¹": [659, 474, 465], "highest_filled_Kohn–Sham_level,_where_it's_over_the_valence_edge_and_lies_at_the_defect,_from_the_conduction_edge_eV": {"r²SCAN": -0.89, "HSE06": -1.81, "DD-PBE0": -2.72, "HISS": -2.57, "HSE06, relaxed": -1.87}, "formation_energy_eV": {"r²SCAN": 4.23, "HSE06": 4.03, "DD-PBE0": 3.66, "HISS": 3.88, "HSE06, relaxed": 4.0}, "of_which_the_images'_correction_in_r²SCAN_eV": 0.09, "to_add_for_a_free_energy_eV": {"against": "1 bar of N₂ and 0.2 bar of O₂", "100 °C": -0.05}}], "between_the_charges'_forms_in_r²SCAN_Å": {"+1 and 0": 1.5, "+1 and −1": 1.6, "0 and −1": 0.3}, "levels_from_the_conduction_edge_eV": {"(+1/−1)": {"r²SCAN": -0.59, "HSE06": -0.82, "DD-PBE0": -1.24, "HISS": -1.27, "HSE06, relaxed": -0.85}, "(+1/0)": {"r²SCAN": -1.06, "HSE06": -1.23, "DD-PBE0": -1.68, "HISS": -1.88, "HSE06, relaxed": -1.25}, "(0/−1)": {"r²SCAN": -0.13, "HSE06": -0.42, "DD-PBE0": -0.8, "HISS": -0.66, "HSE06, relaxed": -0.44}}, "those_levels_over_the_valence_edge_eV": {"(+1/−1)": {"r²SCAN": 0.84, "HSE06": 1.76, "DD-PBE0": 2.29, "HISS": 2.22, "HSE06, relaxed": 1.79}, "(+1/0)": {"r²SCAN": 0.38, "HSE06": 1.35, "DD-PBE0": 1.85, "HISS": 1.61, "HSE06, relaxed": 1.38}, "(0/−1)": {"r²SCAN": 1.31, "HSE06": 2.16, "DD-PBE0": 2.73, "HISS": 2.83, "HSE06, relaxed": 2.19}}, "correlation_energy_U,_the_second_electron's_level_less_the_first's_eV": {"r²SCAN": 0.93, "HSE06": 0.81, "DD-PBE0": 0.88, "HISS": 1.22, "HSE06, relaxed": 0.81}, "stablest_of_these_charges_at_the_conduction_edge,_before_any_hop": {"r²SCAN": "−1", "HSE06": "−1", "DD-PBE0": "−1", "HISS": "−1", "HSE06, relaxed": "−1"}, "those_methods_agree_on_it": true, "formation_energy_of_this_site's_bare_vacancy,_before_any_settling_elsewhere,_by_charge_eV": {"+2": {"r²SCAN": 3.02, "HSE06": 3.23, "DD-PBE0": 4.06, "HISS": 4.16, "HSE06, relaxed": 3.29}, "0": {"r²SCAN": 4.0, "HSE06": 3.88, "DD-PBE0": 3.95, "HISS": 4.38, "HSE06, relaxed": 3.87}}, "energy_of_filling_it_from_½N₂,_with_electrons_at_the_conduction_edge_eV": {"from charge 0 to −1": {"r²SCAN": 0.23, "HSE06": 0.15, "DD-PBE0": -0.3, "HISS": -0.51, "HSE06, relaxed": 0.13}, "from charge +2 to −1": {"r²SCAN": 1.21, "HSE06": 0.8, "DD-PBE0": -0.41, "HISS": -0.29, "HSE06, relaxed": 0.71}}, "notes": ["At charge +1, the film doesn't go back once the defect is undone, but in r²SCAN stays 0.32 eV over where it began.", "At charge −1, the film doesn't go back once the defect is undone, but in r²SCAN stays 0.10 eV over where it began."], "note_on_the_runs": "A run of rough relaxations has up to four, with the time of all and the steps of the longest.", "run_times": ["rough r²SCAN relaxations of a search, in our DFT code, 45 runs (168 atoms): 65 to 3,134 s each on 4 vCPUs (AMD EPYC, Intel Xeon).", "relaxations with a learned potential, and not DFT, 2 runs (168 atoms): 6 to 7 s each on one shared H100.", "r²SCAN relaxation and single point, in our DFT code, 7 runs (168 atoms): 148 to 679 s each on 8 vCPUs (AMD EPYC, Intel Xeon).", "single points in HSE06, DD-PBE0, HISS, with the search for lower states, in our DFT code, 4 runs (168 atoms): 43 to 97 s each on one H100.", "HSE06 relaxation and single point, in our DFT code, 3 runs (168 atoms): 39 to 48 s each on one H100.", "r²SCAN force constants by finite differences, in our DFT code, 3 runs (168 atoms): 210 to 1,314 s each on 8 vCPUs (AMD EPYC, Intel Xeon).", "the molecule N₂ in each method, with its modes, in our DFT code (2 atoms): 578 s on 8 vCPUs (Intel Xeon).", "the molecule O₂ in each method, in our DFT code (2 atoms): 231 s on 8 vCPUs (AMD EPYC).", "HSE06 relaxation and single point, in our DFT code (168 atoms): 28 s on one H200.", "single points in r²SCAN, HSE06, DD-PBE0, HISS, with the search for lower states, in our DFT code (168 atoms): 114 s on one H200.", "single points in HSE06, with the search for lower states, in our DFT code (168 atoms): 34 s on one H200."]}